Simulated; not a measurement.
{"formula": "Mn(BH4)2", "space_group": "P-4n2", "property": "electric field gradients and quadrupole couplings", "method": {"name": "r²SCAN", "program": "dft", "known_error": "In our tests on 74 crystals, none a known magnet or with a U, 83 quadrupole couplings lay typically 10% from the measured ones, but small ones can be far off, and in four salts with nearly degenerate d orbitals Fe's Mössbauer splittings were mostly 1.6 to 3 times too large."}, "notes": ["The gradients are for atoms at rest. Vzz is the tensor's principal value of largest size. A coupling is the size of eQVzz/h, for the isotope's tabulated quadrupole moment Q (Stone, IAEA, INDC(NDS)-0833, 2021). A site's number counts its element's sites in the structure's order.", "The gradients are those of the magnetic state, whose order, uneven filling of the orbitals or slight distortion can give a site a gradient or an asymmetry that the structure's symmetry forbids. Where it makes a site's atoms differ, the largest is given. An NQR line leaves out the hyperfine field of that order, which would split it.", "Our tests had no ²H.", "The remaining notes are on the crystal's structure and ground state.", "The measured crystal that matches it was made under high pressure, and may be only metastable at normal pressure.", "A real form can lie above another if it is made at high pressure or temperature. DFT can also misrank two forms, as r²SCAN puts rutile above anatase, and hcp Co above bcc.", "r²SCAN can choose the wrong magnetic order, or give one to a crystal that really has none."], "caution": "The crystal's structure or ground state is in some doubt; see the notes after the results.", "values": {"sites": {"Mn": {"Vzz_1e21_V_per_m2": -0.7, "asymmetry": 0.0, "isotope": "55Mn", "quadrupole_coupling_size_MHz": 5.59, "highest_NQR_line_MHz": 1.68}, "B": {"Vzz_1e21_V_per_m2": 0.41, "asymmetry": 0.05, "Vzz_axis": "at 52° to the line to its nearest atom, an H", "isotope": "11B", "quadrupole_coupling_size_MHz": 0.398, "highest_NQR_line_MHz": 0.199}, "H1": {"Vzz_1e21_V_per_m2": 1.74, "asymmetry": 0.2, "isotope": "2H", "quadrupole_coupling_size_MHz": 0.12, "highest_NQR_line_MHz": 0.096}, "H2": {"Vzz_1e21_V_per_m2": 1.7, "asymmetry": 0.22, "isotope": "2H", "quadrupole_coupling_size_MHz": 0.117, "highest_NQR_line_MHz": 0.094}}}, "structure": {"cell": {"a": 5.552, "c": 5.908}, "sites": [["Mn", "2a", 0, 0, 0], ["B", "4f", 0.2503, 0.2497, 0.25], ["H", "8i", 0.0356, 0.2188, 0.2848], ["H", "8i", 0.1411, 0.6714, 0.9149]], "relaxed_in": "r²SCAN", "starting_structure": "a measured one from the Crystallography Open Database"}, "ground_state": {"method": "r²SCAN", "program": "dft", "energy_above_hull_meV_per_atom": 6, "magnetic_order": "antiferromagnetic"}, "notes_on_the_results": {"notes": ["Among the atoms of B, Vzz lies along 4 different directions.", "By Löwdin's projections, B's p orbital along the axis of Vzz holds 0.99 electrons, and the two across it 0.93 each on average. These counts move charge from anions to cations, so they compare only between sites with like neighbours, and to about 0.03 electron. In our tests an imbalance of under 0.2 electron followed the gradient poorly.", "The remaining notes are on the crystal's structure and ground state.", "The crystal lies 6 meV per atom above another structure of this formula, one from the Materials Project in space group I4_1/acd.", "Without a U, the gap in r²SCAN of a compound with moments on an open d shell can be several times too narrow."]}, "run_times": {"this_property": ["r²SCAN single point with electric field gradients (22 atoms, 200 k-points, spin-polarised): 10 s on 16 vCPUs (AMD EPYC).", "r²SCAN single point (22 atoms, 200 k-points, spin-polarised): 16 s on 16 vCPUs (AMD EPYC).", "Together these used 6.9 vCPU-minutes."]}}